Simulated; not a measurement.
{"formula": "Zr3TiZn8", "space_group": "R3m", "property": "surface energy and work function", "of": {"face": "(0 0 0 1)", "terminations": ["Zr, with Zn at 0.53 Å beneath it as cut", "3 Zn, with Zr at 1.60 Å, Zn at 2.09 Å and Ti at 2.61 Å beneath it as cut"]}, "method": {"name": "r²SCAN on a slab", "program": "dft", "known_error": "In our r²SCAN tests on four faces of Fe and Ni, work functions were 0.25 to 1.0 eV too low, and Fe's mean surface energy matched measurement; other magnets' are untested."}, "notes": ["The slab was started in the crystal's magnetic order, and no other was tried at the face.", "The surface stress is rough: in our test on one face of a metal, it went from 0.8 to 1.9 N/m with the mesh and the thickness.", "The moments are sizes, for each element's outermost atoms, however deep those lie. Each is within a sphere whose radius is about 0.4 of its atom's shortest bond, so a change in that bond at the face changes the value by that alone.", "The cut breaks 39.1 Zr–Zn (3.03 to 3.08 Å), 13.0 Zn–Zn (2.59 Å) and 4.3 Zr–Zr (3.20 Å) bonds per nm², for the two new faces together.", "The slab's two sides differ, so its energy and stress are their means, and any pair of numbers is in the order of the terminations.", "The slab is bare and stoichiometric. A learned potential (PET-OMat) chose its cut and starting positions, from which r²SCAN relaxed it, with its middle held. A reconstruction may have been missed, and no other thickness was tried.", "The remaining notes are on the crystal's structure and ground state.", "r²SCAN can give a metal moments that are too large, or that the real one lacks, and can choose the wrong order."], "values": {"mean_surface_energy_J_per_m2": 1.7, "work_function_eV": [3.55, 4.62], "mean_tensile_surface_stress_averaged_over_directions_N_per_m": 1.6, "outer_atoms_move_out_from_slab_middle_A": [{"Zr": -0.12}, {"Zn": -0.07}], "moment_within_spheres_of_topmost_atoms_μB": [{"Zr": 0.74, "Ti": 1.36}, {"Zr": 0.39, "Ti": 1.31}], "their_moment_within_spheres_in_the_crystal_μB": [{"Zr": 0.67, "Ti": 1.37}, {"Zr": 0.52, "Ti": 1.37}]}, "structure": {"cell": {"a": 5.154, "c": 25.272}, "sites": [["Zr", "3a", 0, 0, 0], ["Zr", "3a", 0, 0, 0.1264], ["Zr", "3a", 0, 0, 0.5036], ["Ti", "3a", 0, 0, 0.6267], ["Zn", "3a", 0, 0, 0.3142], ["Zn", "3a", 0, 0, 0.814], ["Zn", "9b", 0.167, 0.833, 0.3968], ["Zn", "9b", 0.1665, 0.8335, 0.8981]], "relaxed_in": "r²SCAN", "starting_structure": "a calculated one from the Materials Project", "slab": {"atoms": 24, "thickness_A": 16.8, "surface_cell": {"a": 5.15, "b": 5.15, "gamma": 120.0}}}, "ground_state": {"method": "r²SCAN", "program": "dft", "energy_above_hull_meV_per_atom": 2, "magnetic_order": "ferromagnetic"}, "notes_on_the_results": {"notes": ["Another cut of this face gives 1.69 J/m², as the mean of its two sides."]}, "run_times": {"this_property": ["The learned potential PET-OMat, first guess at the structure, which DFT may not use (12 atoms): 10 s on 4 vCPUs (AMD EPYC).", "The learned potential PET-OMat, screening and relaxations of candidate slabs, 3 runs (at most 96 atoms): from 83 s (1 face) to 5.7 min (12 faces) on 16 vCPUs (AMD EPYC), summing to 9.3 min.", "r²SCAN relaxation in a fixed cell, 6 runs (spin-polarised, cell with vacuum): from 22 s (24 atoms, 49 k-points, 5 steps) to 2.9 min (36 atoms, 35 k-points, 5 steps) on 16 vCPUs, summing to 8.2 min.", "r²SCAN single point, 9 runs (spin-polarised): from 30 s (24 atoms, 121 k-points, cell with vacuum) to 8.5 min (36 atoms, 121 k-points, cell with vacuum) on 16 vCPUs, summing to 22 min.", "Together these used 11 vCPU-hours.", "These runs were for 6 cuts of its faces together."]}}